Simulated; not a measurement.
{"formula": "K2NpPu2S6", "space_group": "C2/m", "property": "magnetic ordering temperature, exchange couplings and magnons", "method": {"name": "r²SCAN linear response, with a classical Monte Carlo", "program": "The DFT code and UppASD 6.0.2", "known_error": "Our tests had too few crystals with such spins to give its error."}, "notes": ["These values belong to the calculated collinear order, which may well not be the real one, and another order would have others.", "Because of the f moments of Np and Pu, none of the figures below is given as a value.", "The spins are turned slightly, with all the electrons free to relax, and the energy is mapped on E = −Σ J e·e over pairs of unit vectors, so a positive J favours parallel spins.", "The response is on a k-mesh of 50 points, with 232 empty bands and a smearing of 0.05 eV.", "The Curie–Weiss temperature is much rougher than an ordering temperature, and can have the wrong sign where couplings compete.", "The remaining notes are on the crystal's structure and ground state.", "A partly filled 5f shell has several states in r²SCAN, and a calculation can end in one that is up to 0.1 eV per atom above the lowest, with another gap and another ranking of the magnetic orders.", "The ground state's moments on neptunium and plutonium are the spins alone, without the orbital moments that spin–orbit coupling brings. The real moments on neptunium and plutonium, and their order, may be quite different, or they may vanish.", "r²SCAN puts the filled 5f levels of neptunium and plutonium too high and the empty ones too low, so the real gap may be much wider than r²SCAN's.", "The ground state's two gaps alone don't show whether spin–orbit coupling has inverted the bands.", "With spin–orbit coupling a gap in r²SCAN+rVV10 is usually too narrow, unless the bands are inverted, so it needn't be nearer the real one than the gap without.", "r²SCAN+rVV10 can choose the wrong magnetic order, or give one to a crystal that really has none."], "caution": "Some of these results are doubtful; see the notes after them.", "structure": {"cell": {"a": 7.058, "b": 12.266, "c": 7.684, "beta": 108}, "sites": [["K", "4g", 0, 0.1691, 0], ["Np", "2c", 0, 0, 0.5], ["Pu", "4h", 0, 0.3346, 0.5], ["S", "4i", 0.256, 0, 0.3], ["S", "8j", 0.2277, 0.1639, 0.6979]], "relaxed_in": "r²SCAN+rVV10", "starting_structure": "a calculated one from the Alexandria database"}, "values": {"neel_temperature_K": null}, "ground_state": {"method": "r²SCAN+rVV10", "program": "dft", "energy_above_hull_meV_per_atom": 20, "magnetic_order": "antiferromagnetic"}, "notes_on_the_results": {"notes": ["In this calculation it is an insulator. Its spins are Np 3.16 and Pu 4.92 μB, with what they induce around them. Spin–orbit coupling is left out, and the functional describes the f moments of Np and Pu badly, so what follows may be far from the truth.", "The chief couplings in meV, each with the first atom's number of such neighbours and how their spins lie: Pu–Pu +1.9 (1 at 4.06 Å, parallel), +5.9 (2 at 4.09 Å, parallel); Np–Pu +9.8 (4 at 4.07 Å, parallel), +8.5 (2 at 4.10 Å, parallel).", "All of one atom's couplings add up to: Np +57.4, Pu +42.7 meV. In such a sum each counts as positive where it favours this order. The model fades them out between 7 and 14 Å, and each sum is of the faded ones, though the chief couplings are given whole. In the model, parallel spins lie 0.03 meV per spin below this order, with the structure held.", "Cooled in UppASD, the model ends in another collinear order, 0.03 meV per spin below this order. That gain is 0.1% of the cooled state's energy. In that state the Pu–Pu pairs at 7.68 Å that are opposed in this order have a mean cosine of +1.00, and the Np–Pu pairs at 9.61 Å that are opposed in this order have a mean cosine of +1.00.", "In a classical Monte Carlo (UppASD) the cooled state orders at 91 K, against 187 K in mean field. That state isn't the collinear order that was calculated. In one direction its order has next to no stiffness, since its layers or chains are hardly coupled or since couplings cancel, and a lone layer or chain of such spins never quite orders. So the Monte Carlo's figure is only an estimate: the temperature at which the order spreads across the finite sample that was simulated, or across one of its layers. Whether and where the real crystal orders would depend on its anisotropy and on quantum fluctuations, which are left out. The Curie–Weiss temperature is +163 K for these classical spins.", "With the same couplings, quantum spins that all had one S would have mean-field and Curie–Weiss temperatures (S + 1)/S times as large as these classical ones. But the model's moments differ in size, and if the real spins do too, no such factor holds."]}, "run_times": {"this_property": ["r²SCAN single point (22 atoms, 30 k-points, spin-polarised, light settings): 40 s on 16 vCPUs (AMD EPYC).", "r²SCAN single point with exchange couplings (22 atoms, 50 k-points, spin-polarised): 30 min on 32 vCPUs (Intel Xeon).", "UppASD, classical Heisenberg Monte Carlo temperature scan with the model's ground state and spin waves (6 spins and 288 couplings per cell, supercells of some thousands of spins): 1.7 min on 16 vCPUs (AMD EPYC).", "Together these used 17 vCPU-hours."]}}